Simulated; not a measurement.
{"formula": "RbIrH2Cl8", "space_group": "P-1", "property": "orbital make-up of the electronic states", "method": {"name": "r²SCAN+rVV10, with Löwdin's projections of the states", "program": "our DFT code", "known_error": "In our tests on 61 crystals, our DFT code and VASP agreed within 0.05 eV on a centre and 1 point on a share nine times in ten, but another choice of orbitals often changes a share by 10 to 60% of itself, and typically moves a centre by 0.1 eV, or by 0.3 for an early metal's d and 0.7 for a metal's p."}, "notes": ["Our DFT code projects the states on free atoms' orbitals, made orthogonal by Löwdin's method, and our own script averages over energy, so counts and shares are approximate.", "A shell's centre is the mean energy of the middle 80% of its filled states, over all its element's atoms, and its marks are the means around their 10% and 90% points. Its count includes its share of the bonds, so a formally empty shell has one too.", "Energies are from the valence-band top, and states are counted down to −12 eV, or −17 for Rb 4p and Cl 3p. A shell may have gaps between its marks, so its centre is a mean and needn't be a level. Weight in a distant band can pull a mark far out, and the centre too.", "The shares of the highest filled and the lowest empty state are means over any states that are degenerate with them. Those within 0.3 eV can differ, since a flatter band nearby can outweigh that state.", "The rest of the states lies in shells that aren't named, such as most elements' outer s, or in no orbital, as between the atoms. Most metals' empty p shells aren't projected on, so their neighbours' counts and shares take in part of that weight.", "These states are calculated without spin–orbit coupling, which would split Ir 5d and Rb 4p, and could mix or swap the make-up of the band edges.", "The remaining notes are on the crystal's structure and ground state.", "The ground state's two gaps alone don't show whether spin–orbit coupling has inverted the bands.", "Without a U, the gap in r²SCAN+rVV10 of a compound with moments on an open d shell can be several times too narrow.", "The magnetic orders were compared without spin–orbit coupling, which is strong on Ir, and can change which is lowest.", "r²SCAN+rVV10 can choose the wrong magnetic order, or give one to a crystal that really has none."], "caution": "The crystal's structure or ground state is in some doubt; see the notes after the results.", "values": {"filled_shells": {"Rb 4p": {"electrons_per_atom": 6.0, "centre_eV": -9.15, "lower_mark_eV": -9.2, "upper_mark_eV": -9.1}, "Ir 5d": {"electrons_per_atom": 6.9, "centre_eV": -3.84, "lower_mark_eV": -5.4, "upper_mark_eV": -0.4}, "H 1s": {"electrons_per_atom": 0.4, "centre_eV": -5.64, "lower_mark_eV": -6.1, "upper_mark_eV": -4.8}, "Cl 3p": {"electrons_per_atom": 5.3, "centre_eV": -2.29, "lower_mark_eV": -5.2, "upper_mark_eV": -0.8}}, "shares_within_0.3_eV_of_the_valence_band_top_percent": {"Cl 3p": 58, "Ir 5d": 41, "the rest": 1}, "shares_within_0.3_eV_of_the_conduction_band_bottom_percent": {"Cl 3p": 51, "Ir 5d": 48, "the rest": 1}, "shares_of_the_highest_filled_state_percent": {"Cl 3p": 57, "Ir 5d": 42, "the rest": 1}, "shares_of_the_lowest_empty_state_percent": {"Ir 5d": 50, "Cl 3p": 48, "the rest": 2}}, "structure": {"cell": {"a": 5.92, "b": 6.186, "c": 7.757, "alpha": 83.9, "beta": 77.21, "gamma": 79.31}, "sites": [["Rb", "1a", 0, 0, 0], ["Ir", "1f", 0.5, 0, 0.5], ["H", "2i", 0.3778, 0.4121, 0.1977], ["Cl", "2i", 0.1333, 0.1991, 0.5445], ["Cl", "2i", 0.2062, 0.456, 0.1102], ["Cl", "2i", 0.3522, 0.6954, 0.6544], ["Cl", "2i", 0.4531, 0.8888, 0.2351]], "relaxed_in": "r²SCAN+rVV10", "starting_structure": "a calculated one from the Alexandria database"}, "ground_state": {"method": "r²SCAN+rVV10", "program": "our DFT code", "energy_above_hull_meV_per_atom": 19, "magnetic_order": "antiferromagnetic"}, "notes_on_the_results": {"notes": ["The highest energy at which Rb 4p holds most of the states is −9.07 eV, and the next band begins 2.90 eV above that.", "The remaining notes are on the crystal's structure and ground state.", "By the formula's charges, its Ir has four 5d electrons, and in an octahedron spin–orbit coupling usually leaves such an ion with no moment (J = 0). So the real crystal may well have no moments on Ir, and no order of them. In our tests K₂OsBr₆ and Ba₂YIrO₆ kept their moments even with the coupling, though both are really non-magnetic (Warzanowski et al., doi:10.1103/PhysRevB.108.125120, 2023; and Hammerath et al., arXiv:1707.06027, 2017)."]}, "run_times": {"this_property": ["Our DFT code, r²SCAN+rVV10 single point with density of states (24 atoms, 60 k-points, 378-point k-mesh for the density of states, spin-polarised): 3.3 min on 16 vCPUs (Intel Xeon)."]}}